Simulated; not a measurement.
{"formula": "AgMgSe2", "space_group": "P4/mmm", "property": "Bader charges", "method": {"name": "r²SCAN, with Bader's analysis of the density", "program": "our DFT code", "known_error": "In our tests on over 100 crystals, our DFT code's and VASP's mean charges of an element differed by 0.01 e in the median, and by about 0.3 e at most, in perchlorates, where our DFT code's match a calculation with all the electrons."}, "notes": ["Sites are numbered by element in the order of the structure's list, and are given only where an element's atoms differ by 0.05 e or more.", "A Bader charge is not an oxidation state: in a salt it's usually smaller, and in an alloy it also counts how the atoms share the space.", "Our own script averages the atoms' charges, and gives any maximum of the density on a bond between two like atoms of a non-metal or metalloid to those atoms.", "Electrons between the atoms, as in an electride, count as an atom's unless the density has a maximum there."], "structure": {"cell": {"a": 3.878, "c": 5.463}, "sites": [["Ag", "1a", 0, 0, 0], ["Mg", "1d", 0.5, 0.5, 0.5], ["Se", "1b", 0, 0, 0.5], ["Se", "1c", 0.5, 0.5, 0]], "relaxed_in": "r²SCAN", "starting_structure": "a calculated one from the Alexandria database"}, "values": {"mean_charges_e": {"Ag": 0.43, "Mg": 1.68, "Se": -1.06}, "charges_of_unlike_sites_e": {"Se1": -1.26, "Se2": -0.86}, "mean_basin_volumes_Å3": {"Ag": 17.6, "Mg": 6.2, "Se": 29.2}}, "ground_state": {"method": "r²SCAN", "program": "our DFT code", "energy_above_hull_meV_per_atom": 31, "magnetic_order": "none"}, "run_times": {"this_property": ["Our DFT code, r²SCAN single point with Bader charges (4 atoms, 2,592 k-points): 20 s on 4 vCPUs (AMD EPYC)."]}}